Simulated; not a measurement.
{"formula": "NaInSe2", "space_group": "R-3m", "property": "dielectric response", "method": {"name": "r²SCAN perturbation theory, at 0 K", "program": "dft", "known_error": "In our tests against measurements, in r²SCAN, electronic permittivities of main-group and closed-shell compounds were typically 4% too high (65 crystals), and static ones under 20 were 4% off (85, mostly measured at room temperature)."}, "notes": ["In our tests on crystals that have gaps under 1.5 eV and no Pb or Bi, the electronic permittivity was up to 40% off.", "The indices and the reflectance, at normal incidence, hold well below the gap and above the vibrations, and the polarisability is by Clausius and Mossotti's relation. A single permittivity is a mean over directions, and the single index and the reflectance follow from the mean electronic permittivity. The principal indices are listed lowest first, and the birefringence is their spread.", "Tensors have x along a and y in the plane of a and b, and a Born tensor is that of the atom at its site's listed position, with a row for each direction of the field.", "The listed frequencies are harmonic, at Γ and transverse, with each degenerate set given once. Stability away from Γ wasn't calculated.", "The remaining notes are on the crystal's structure and ground state.", "The gap in r²SCAN is typically 20 to 30% too narrow, by our tests."], "caution": "Some of these results are doubtful; see the notes after them.", "structure": {"cell": {"a": 3.997, "c": 20.886}, "sites": [["Na", "3a", 0, 0, 0], ["In", "3b", 0, 0, 0.5], ["Se", "6c", 0, 0, 0.2405]], "relaxed_in": "r²SCAN", "starting_structure": "a measured one from the Crystallography Open Database"}, "values": {"static_permittivity": 16.1, "electronic_permittivity": 6.48, "ionic_permittivity": 9.62, "refractive_index": 2.55, "principal_refractive_indices": [2.267, 2.674, 2.674], "birefringence": 0.407, "reflectance_below_the_gap": 0.19, "electronic_polarisability_Å3_per_formula_unit": 14.9, "static_permittivity_tensor": [[18.8, 0, 0], [0, 18.8, 0], [0, 0, 10.6]], "electronic_permittivity_tensor": [[7.15, 0, 0], [0, 7.15, 0], [0, 0, 5.14]], "born_charges_e": [{"site": "Na", "mean": 1.35, "tensor": [[1.12, 0, 0], [0, 1.12, 0], [0, 0, 1.81]]}, {"site": "In", "mean": 3.36, "tensor": [[4.15, 0, 0], [0, 4.15, 0], [0, 0, 1.79]]}, {"site": "Se", "mean": -2.36, "tensor": [[-2.64, 0, 0], [0, -2.64, 0], [0, 0, -1.8]]}], "infrared_active_frequencies_cm-1": [113, 132, 153, 204], "permittivity_that_each_adds": [1.16, 6.64, 1.79, 0.03], "other_optical_frequencies_cm-1": [95, 173], "highest_polar_longitudinal_frequency_cm-1": 223}, "ground_state": {"method": "r²SCAN", "program": "dft", "energy_above_hull_meV_per_atom": 0, "magnetic_order": "none"}, "notes_on_the_results": {"notes": ["The k-mesh may be coarse for the vibrations. It wasn't refined further, since a small error in their forces would change the static permittivity by under 4%.", "Of the 9.62 that the ions add to the mean permittivity, 6.64 comes from the vibration at 132 cm⁻¹ (kinetic energy 43% Na, 38% Se and 19% In), 1.79 from that at 153 cm⁻¹ (70% Na and 25% Se) and 1.16 from that at 113 cm⁻¹ (49% Na and 42% In). The polar vibrations' mean frequency, weighted by what each adds and taken over inverse squares, is 132 cm⁻¹.", "The lowest optical vibration's kinetic energy is 100% Se, and the highest one's 57% In, 22% Na and 22% Se.", "The structure's symmetry forbids piezoelectricity."]}, "run_times": {"this_property": ["r²SCAN DFPT Γ-point phonons, permittivity and Born charges with their ground state (4 atoms, 196 k-points, further k-points of its own for the field's response): 44 s on 4 vCPUs (AMD EPYC)."]}}